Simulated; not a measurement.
{"formula": "Cu2HgSnTe2Se2", "space_group": "C2", "property": "quasiparticle band gap", "method": {"name": "G₀W₀ from HSE06 with the DFT code's correction for the incomplete basis, without phonons or spin–orbit coupling", "program": "The DFT code, with the basis correction from", "known_error": "In our tests on 40 compounds of Cu, G₀W₀ from HSE06 with the basis correction and the self-energy's diagonal alone missed 27 measured band gaps by 0.2 eV on average (by 5% in the median) and by 0.9 at worst, and was too wide in 20 and too narrow in 7. It lay from 0.15 eV above to 0.96 eV above the 13 measured optical gaps, which excitons can lower, and differed from them by 14% in the median. Spin–orbit coupling was included in 1 of those tests."}, "notes": ["Spin–orbit coupling on Hg, Sn and Te can narrow the gap by tenths of an eV or more where their p or d states form a band edge, above all a degenerate one.", "The remaining notes are on the crystal's structure and ground state.", "r²SCAN+rVV10 puts Cu's and Ag's filled d levels too high, so such a compound's gap is typically 0.6 to 1.1 eV too narrow, and can close."], "structure": {"cell": {"a": 13.254, "b": 6.028, "c": 6.018, "beta": 116.4}, "sites": [["Cu", "4c", 0.2499, 0, 0.2766], ["Hg", "2a", 0, 0.4976, 0], ["Sn", "2b", 0, 0.0284, 0.5], ["Te", "4c", 0.1451, 0.7609, 0.8873], ["Se", "4c", 0.14, 0.2514, 0.3918]], "relaxed_in": "r²SCAN+rVV10", "starting_structure": "a calculated one from the Open Quantum Materials Database"}, "values": {"band_gap_eV": 0.45, "gap_type": "direct", "valence_top_at": "Γ", "conduction_bottom_at": "Γ", "least_direct_gap_eV": 0.45, "numerical_error_eV": 0.25, "quasiparticle_weight_at_valence_top": 0.71, "quasiparticle_weight_at_conduction_bottom": 0.74, "gap_between_the_same_states_in_HSE06_eV": 0.37, "gap_between_the_same_states_with_bare_exchange_eV": 5.8, "band_gap_with_spin_orbit_eV": null}, "ground_state": {"method": "r²SCAN+rVV10", "program": "dft", "energy_above_hull_meV_per_atom": 23, "band_gap_eV": 0.0, "band_gap_with_spin_orbit_eV": 0.0, "magnetic_order": "none"}, "notes_on_the_results": {"notes": ["On 64 k-points, with the screening and the empty bands cut off at 100 eV, G₀W₀'s gap is an unconverged 0.19 eV between the final edge states. Extrapolating the mesh, from 32 and 64 points, changes that by +0.04 eV. The DFT code's own correction for the incomplete basis, taken from two further runs on that finer mesh, one without it and one with it and with the program's own choice of bands and screening cutoff, changes it by +0.21 eV. The numerical error is about ±0.25 eV, mostly from the basis. The basis's share of that error isn't measured for this crystal, but is taken as 40% of the correction, and at least 0.25 eV.", "The compact d levels of Cu converge very slowly with the basis in GW, so where they form a band edge, the gap rests on the DFT code's correction for that basis, and may be off by a few tenths of an eV.", "The gap with spin–orbit coupling isn't given. The coupling's effect is taken from r²SCAN's band edges, and without a hybrid the crystal has hardly any gap.", "As is usual, this G₀W₀ takes only the self-energy's diagonal, and linearises the quasiparticle equation. The weights Z are from the runs without the basis correction.", "The DFT code gives the quasiparticle levels and their correction for the basis, and our own scripts extrapolate them in k-points and interpolate them onto a denser mesh of k-points."]}, "run_times": {"this_property": ["G₀W₀@HSE06 quasiparticle energies with their ground state (8 atoms, 32 k-points, 557 bands, 100 eV screening cutoff): 46 s on 16 vCPUs (AMD EPYC).", "G₀W₀@HSE06 quasiparticle energies with their ground state (8 atoms, 4×4×4 k-mesh, 557 bands, 100 eV screening cutoff): 56 s on 60 vCPUs (Intel Xeon).", "r²SCAN+rVV10 single point with band energies (8 atoms, 200 k-points, bands at 23 k-points): 58 s on 4 vCPUs (Intel Xeon Platinum 8124M).", "G₀W₀@HSE06 quasiparticle energies without the basis correction, with their ground state (8 atoms, 4×4×4 k-mesh, 557 bands, 100 eV screening cutoff): 18 min on 4 vCPUs (Intel Xeon).", "G₀W₀@HSE06 quasiparticle energies with the basis correction, with their ground state (8 atoms, 4×4×4 k-mesh, 357 bands, 100 eV screening cutoff): 15 min on 4 vCPUs (Intel Xeon).", "r²SCAN single point, 2 runs (8 atoms): 18 s (50 k-points) and 82 s (432 k-points) on 4 vCPUs (Intel Xeon Platinum 8488C).", "r²SCAN single point with band energies, 2 runs (8 atoms, 200 k-points): 23 s (bands at 13 k-points) and 2.2 min (bands at 296 k-points) on 4 vCPUs (Intel Xeon).", "r²SCAN single point with band energies (8 atoms, 200 k-points, bands at 10 k-points): 6 s on 16 vCPUs (AMD EPYC).", "Together these used 3.7 vCPU-hours."]}}